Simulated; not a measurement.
{"formula": "TiNbMo", "space_group": "P3m1", "property": "relaxed structure and formation energy", "method": {"name": "r²SCAN", "program": "dft", "known_error": "On alloys and other crystals with few anions or none in our tests, it missed measured formation enthalpies by 0.05 eV per atom and volumes by 1.5% on average. Its competing phases and elements may have used any of our builds. Put on one zero, their energies agreed within 0.13 meV per atom in nine of ten, but about one magnetic run in fifty ended in another state."}, "notes": ["A learned potential took the relaxation's first steps, and DFT finished it. No distortion of lower symmetry was looked for, except any that an order of spins or orbitals brings, so the crystal may be unstable against one.", "The hull is built from a list of measured and predicted phases of these elements, in the same method. Most of those were relaxed by a learned potential and then loosely by DFT, which in a few left the potential's cell as it was.", "In our tests the cohesive energies of 22 transition metals missed by 0.4 eV per atom on average, and a compound carries its elements' errors in proportion.", "The states at the Fermi level are averaged over about 0.1 eV.", "The formation energy is relative to ω-Ti (lower in r²SCAN than its usual form), bcc Nb and bcc Mo.", "Our list of phases has no other structure of this formula, so none was compared."], "structure": {"cell": {"a": 4.5, "c": 2.855}, "sites": [["Ti", "1a", 0, 0, 0], ["Nb", "1b", "1/3", "2/3", 0.395], ["Mo", "1c", "2/3", "1/3", 0.6778]], "relaxed_in": "r²SCAN", "before_relaxation": {"source": "a calculated one from the Alexandria database", "space_group": "P3m1", "cell": {"a": 4.527, "c": 2.844}, "sites": [["Ti", "1a", 0, 0, 0], ["Nb", "1b", "1/3", "2/3", 0.3871], ["Mo", "1c", "2/3", "1/3", 0.6746]]}}, "values": {"formation_energy_eV_per_atom": -0.076, "energy_above_hull_meV_per_atom": 18, "cohesive_energy_eV_per_atom": 5.66, "band_gap_eV": 0.0, "states_at_fermi_level_per_eV_per_atom": 1.11, "unenhanced_sommerfeld_coefficient_mJ_per_K2_per_mol_of_atoms": 2.61, "density_g_per_cm3": 7.85, "volume_Å3_per_atom": 16.69, "magnetic_order": "none", "dimensions_of_bonding": 3, "is_polar": true, "nearest_neighbours_Å": {"Nb–Mo": 2.72, "Ti–Mo": 2.76}, "neighbours": {"Ti": "6 Mo (3 at 2.76 and 3 at 3.24 Å), 6 Nb (3 at 2.83 and 3 at 3.12 Å) and 2 Ti at 2.86 Å", "Nb": "6 Mo (3 at 2.72 and 3 at 3.31 Å), 6 Ti (3 at 2.83 and 3 at 3.12 Å) and 2 Nb at 2.86 Å", "Mo": "6 Nb (3 at 2.72 and 3 at 3.31 Å), 6 Ti (3 at 2.76 and 3 at 3.24 Å) and 2 Mo at 2.86 Å"}, "lowest_mixture_of_other_formulas": [{"formula": "Nb3Mo2", "space_group": "I4/mmm", "share_of_atoms": 0.556, "formation_energy_eV_per_atom": -0.117, "structure_is_from": "Alexandria"}, {"formula": "Ti2Mo", "space_group": "C2/m", "share_of_atoms": 0.333, "formation_energy_eV_per_atom": -0.087, "structure_is_by_analogy": true}, {"formula": "Ti", "share_of_atoms": 0.111}], "energy_above_that_mixture_meV_per_atom": 18}, "notes_on_the_results": {"notes": ["The relaxed crystal is itself among the listed phases, one from Alexandria.", "No lower state came from starting with parallel or opposed spins."]}, "run_times": {"relaxation_and_ground_state": ["The learned potential PET-MAD, first guess at the structure, which DFT may not use (3 atoms): 10 s on 4 vCPUs (AMD EPYC).", "r²SCAN single point, 13 runs: from 5 s (3 atoms, 200 k-points, spin-polarised) to 26 s (6 atoms, 384 k-points, spin-polarised, light settings) on 4 vCPUs (AMD EPYC), summing to 2.4 min.", "r²SCAN relaxation (3 atoms, 832 k-points, 8 steps): 10 s on 4 vCPUs (AMD EPYC).", "r²SCAN relaxation (3 atoms, 4,608 k-points, 8 steps): 16 s on 16 vCPUs (AMD EPYC).", "r²SCAN single point with band energies (3 atoms, 1,050 k-points, bands at 449 k-points): 12 s on 4 vCPUs (AMD EPYC).", "Together these used 16 vCPU-minutes."]}}